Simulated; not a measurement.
{"formula": "LiPN2", "space_group": "I-42d", "property": "electric field gradients and quadrupole couplings", "method": {"name": "r²SCAN", "program": "dft", "known_error": "In our tests on 74 crystals, 83 quadrupole couplings of various elements lay typically 10% from the measured ones, and within 25% four times in five, though small ones can be far off."}, "notes": ["The gradients are for atoms at rest. Vzz is the tensor's principal value of largest size. A coupling is the size of eQVzz/h, for the isotope's tabulated quadrupole moment Q (Stone, IAEA, INDC(NDS)-0833, 2021).", "The remaining notes are on the crystal's structure and ground state.", "The gap in r²SCAN is typically 20 to 30% too narrow, by our tests."], "values": {"sites": {"Li": {"Vzz_1e21_V_per_m2": 0.199, "asymmetry": 0.0, "isotope": "7Li", "quadrupole_coupling_size_MHz": 0.193, "highest_NQR_line_MHz": 0.096}, "P": {"Vzz_1e21_V_per_m2": -0.33, "asymmetry": 0.0}, "N": {"Vzz_1e21_V_per_m2": 5.63, "asymmetry": 0.49, "Vzz_axis": "at 28° to its shortest bond (to P)", "isotope": "14N", "quadrupole_coupling_size_MHz": 2.78, "highest_NQR_line_MHz": 2.42}}}, "structure": {"cell": {"a": 4.527, "c": 7.252}, "sites": [["Li", "4a", 0, 0, 0], ["P", "4b", 0, 0, 0.5], ["N", "8d", 0.3314, 0.25, 0.125]], "relaxed_in": "r²SCAN", "starting_structure": "a measured one from the Crystallography Open Database"}, "ground_state": {"method": "r²SCAN", "program": "dft", "energy_above_hull_meV_per_atom": 0, "magnetic_order": "none"}, "notes_on_the_results": {"notes": ["By Löwdin's projections, N's p orbital along the axis of Vzz holds 1.30 electrons, and the two across it 1.66 each on average. These counts move charge from anions to cations, so they compare only between sites with like neighbours, and to about 0.03 electron. In our tests such counts followed large changes of a gradient, but not always those of about 10%."]}, "run_times": {"this_property": ["r²SCAN single point with electric field gradients (8 atoms, 8×8×8 k-mesh): 5 s on 4 vCPUs (AMD EPYC).", "r²SCAN single point (8 atoms, 8×8×8 k-mesh): 6 s on 4 vCPUs (AMD EPYC).", "Together these used 44 vCPU-seconds."]}}